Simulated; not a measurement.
{"material": "amorphous Ge₂₀P₁₂In₈Se₆₀", "family": "infrared chalcogenide glasses", "design": {"base": "Se", "second": "Ge", "second_percent": 20, "third": "P", "third_percent": 12, "fourth": "In", "fourth_percent": 8}, "nominal_atomic_percent": {"Ge": 20.0, "In": 8.0, "P": 12.0, "Se": 60.0}, "method": "One cell of this glass, which learned potentials quenched from the melt and DFT then relaxed. One cell's values scatter about the glass's. The melts were cooled under a load, which was chosen to bring six trial glasses near their measured densities. So fast a quench leaves more disorder than a real glass has, and the composition may really crystallise or unmix. VASP then calculated the cells in r²SCAN+rVV10 at one k-point, without spin. A cell counts as relaxed if no force is over 0.15 eV/Å. A learned potential proposes how the ions follow a strain or a field, and directions in which it slides are pinned. That can leave one cell's modulus a fifth too high. The moduli are Voigt's averages, an upper bound. Neighbours are counted within 0.4 Å of the sum of their covalent radii but not across four-membered rings, and their means are over the atoms. The mean bond length averages each kind of bond's median. The formation energy is from the elements' crystals and molecules, whose runs had their own cutoff and k-meshes, with no correction. The electrons' responses are plain r²SCAN's. The spectrum is of independent electrons on a finer mesh, with the empty bands raised by HSE06's shift. Tauc's line is fitted where α is 100,000 to 400,000 per cm. The index is at 1550 nm, from that spectrum alone. The index leaves out the defects' absorption, below the Tauc gap or under 0.25 eV in r²SCAN. A nearly gapless cell's index can be a fifth from the others'.", "check_against_measurements": {"summary": "Against measurements on chalcogenide films and glasses, this method's mean error, and its root-mean-square error in a change, were: density 3% low and 4% (32 cases, and 1 with no value); Young's modulus 14% low and 20% (32 cases); index 7% high and 11% (18 cases); dielectric constant κ 4% high and 24% (8 cases, and 2 with no value); Tauc gap 22% low and 29% (27 cases). Over amorphous materials of all sorts, they were 1% high and 2% for 50 bond lengths, and 1% high and 13% for 53 coordination numbers. Between like materials the Tauc gap did no better than predicting no change. There were too few cases to judge dielectric constant κ. No formation energy or thermal conductivity was compared.", "properties": {"density": {"bar": "met", "least_change_taken_as_resolved": "10%"}, "Young's modulus": {"bar": "missed, with an error in a change of 20%, against a bar of 13% and 44% for predicting no change", "least_change_taken_as_resolved": "22%"}, "refractive index": {"bar": "missed, with an error in a change of 11%, against a bar of 3.5% and 22% for predicting no change", "least_change_taken_as_resolved": "13%"}, "mean bond length": {"bar": "missed, with an error in a change of 2.7% among films, against a bar of 2% and 22% for predicting no change", "least_change_taken_as_resolved": "4%"}, "mean coordination number": {"bar": "missed, with an error in a change of 13% (15% among films), against a bar of 10% and 69% for predicting no change", "least_change_taken_as_resolved": "17%"}}, "failed": {"Tauc gap, between like materials": "an error in a change of 29%, against a bar of 9% and 24% for predicting no change"}}, "atoms_in_the_cell": {"Ge": 20, "In": 8, "P": 12, "Se": 60}, "density_g_per_cm3": 4.333, "mean_coordination": 2.84, "mean_bond_length_angstrom": 2.44, "formation_energy_ev_per_atom": -0.218, "static_dielectric_constant": 10.767, "refractive_index": 2.653, "tauc_gap_ev": 1.43, "electronic_dielectric_constant": 6.88, "hse06_gap_between_levels_at_gamma_ev": 1.215, "failures": ["It gave no elastic constants. They came out unstable, which this method's noise can cause."], "structure_from_the_learned_potential": {"cubic_cell_side_angstrom": 14.118, "positions_angstrom": {"Ge": [[9.768, 8.471, 7.249], [13.843, 1.35, 14.067], [6.249, 1.957, 0.602], [12.986, 6.709, 0.597], [7.667, 8.411, 2.871], [8.051, 0.219, 8.762], [1.666, 10.685, 2.055], [11.41, 13.444, 2.11], [7.206, 6.317, 5.633], [7.661, 12.077, 3.252], [5.065, 7.322, 11.91], [1.075, 6.373, 7.858], [12.568, 12.52, 12.424], [4.524, 6.762, 8.229], [12.879, 10.118, 1.191], [12.478, 4.543, 12.544], [8.215, 0.312, 5.5], [7.897, 9.246, 10.055], [7.964, 7.186, 14.052], [2.25, 9.789, 8.493]], "In": [[9.452, 1.522, 12.607], [1.825, 13.465, 4.289], [5.953, 14.052, 11.163], [12.671, 1.957, 10.132], [4.06, 7.602, 1.433], [13.899, 4.098, 2.568], [2.687, 13.636, 8.931], [13.74, 1.345, 6.48]], "P": [[8.916, 13.822, 2.201], [12.91, 9.546, 7.962], [10.271, 13.571, 8.353], [13.126, 4.855, 5.761], [12.43, 11.388, 9.151], [7.137, 13.844, 0.727], [3.259, 1.277, 12.53], [10.216, 11.38, 8.875], [5.859, 4.397, 2.536], [4.029, 13.795, 6.765], [8.866, 7.165, 10.555], [11.96, 4.684, 7.652]], "Se": [[3.769, 1.529, 10.297], [10.768, 7.648, 9.312], [4.141, 5.819, 10.351], [6.079, 8.156, 4.6], [9.715, 7.915, 12.604], [9.157, 10.224, 3.317], [13.715, 10.611, 3.31], [11.208, 14.061, 11.206], [1.227, 7.948, 9.614], [6.714, 5.94, 7.914], [11.751, 4.488, 4.094], [8.34, 3.026, 0.356], [7.517, 1.831, 7.1], [3.325, 11.863, 5.778], [11.252, 11.708, 0.207], [7.701, 9.537, 7.677], [13.426, 13.693, 4.736], [7.73, 1.852, 10.529], [11.738, 4.638, 0.694], [0.755, 9.848, 14.074], [3.047, 5.412, 6.969], [5.889, 12.224, 1.616], [3.161, 7.869, 13.17], [9.541, 6.766, 5.573], [6.702, 4.199, 4.709], [0.176, 0.35, 8.801], [12.887, 10.514, 11.198], [11.416, 8.291, 1.366], [11.544, 1.346, 0.623], [2.646, 11.367, 10.19], [5.204, 2.168, 2.699], [13.841, 6.974, 5.926], [0.68, 6.48, 2.044], [11.457, 9.838, 6.217], [4.339, 9.049, 7.576], [3.09, 1.304, 5.47], [10.754, 3.737, 11.171], [6.505, 8.927, 0.829], [13.418, 6.7, 12.359], [0.131, 2.922, 12.231], [4.866, 2.866, 13.027], [4.265, 13.408, 12.998], [11.511, 2.456, 7.597], [1.097, 2.059, 1.709], [8.826, 1.496, 3.495], [6.579, 5.725, 12.875], [0.638, 10.388, 6.816], [6.531, 12.81, 5.18], [6.434, 12.648, 9.075], [3.277, 9.392, 3.148], [3.823, 5.344, 2.675], [13.806, 4.756, 9.028], [9.305, 11.047, 10.884], [2.334, 12.904, 1.824], [8.148, 13.181, 13.004], [10.22, 13.315, 6.087], [0.504, 13.457, 13.064], [8.753, 6.445, 2.081], [5.856, 9.481, 11.253], [0.787, 3.537, 5.531]]}}, "structure_relaxed_by_dft": {"cubic_cell_side_angstrom": 14.206, "positions_angstrom": {"Ge": [[9.819, 8.524, 7.357], [13.79, 1.327, 14.034], [6.059, 1.784, 0.58], [13.068, 6.62, 0.372], [7.714, 8.457, 2.816], [7.927, 0.346, 8.932], [1.63, 10.646, 2.094], [12.197, 13.414, 2.297], [7.299, 6.409, 5.63], [8.132, 12.142, 3.38], [5.057, 7.33, 11.921], [1.115, 6.567, 7.723], [12.565, 12.468, 12.685], [4.534, 6.956, 8.201], [12.922, 10.022, 1.198], [12.472, 4.423, 12.409], [8.655, 0.364, 5.686], [7.913, 9.327, 10.133], [7.913, 7.226, 14.066], [2.205, 9.965, 8.517]], "In": [[9.374, 1.232, 12.96], [1.792, 13.433, 4.31], [5.952, 14.025, 11.452], [12.417, 1.73, 9.998], [4.132, 7.669, 1.386], [13.954, 4.076, 2.446], [2.623, 13.75, 9.084], [0.045, 1.523, 6.459]], "P": [[9.697, 13.669, 2.519], [12.91, 9.84, 8.056], [10.203, 13.881, 8.78], [13.245, 5.128, 5.556], [12.346, 11.629, 9.301], [7.3, 14.034, 1.057], [3.092, 1.204, 12.633], [10.107, 11.656, 8.976], [5.937, 4.42, 2.519], [3.96, 13.954, 6.874], [8.887, 7.244, 10.596], [12.295, 4.769, 7.544]], "Se": [[3.748, 1.501, 10.466], [10.817, 7.732, 9.416], [4.141, 5.895, 10.282], [6.17, 8.25, 4.602], [9.714, 7.93, 12.67], [9.371, 10.095, 3.27], [13.748, 10.512, 3.345], [11.188, 14.026, 11.527], [1.215, 8.051, 9.55], [6.683, 6.014, 7.886], [11.822, 4.807, 3.924], [8.142, 2.999, 0.244], [7.589, 1.872, 7.146], [3.417, 11.999, 5.836], [11.292, 11.605, 0.339], [7.742, 9.576, 7.767], [13.502, 13.856, 4.809], [7.655, 1.801, 10.817], [11.763, 4.592, 0.488], [0.722, 9.865, 14.172], [3.108, 5.702, 6.797], [6.104, 12.388, 2.042], [3.164, 7.846, 13.209], [9.642, 6.827, 5.682], [6.954, 4.294, 4.618], [0.06, 0.275, 8.786], [12.796, 10.572, 11.266], [11.522, 8.144, 1.295], [11.588, 1.26, 0.719], [2.614, 11.437, 10.299], [5.304, 2.252, 2.817], [13.917, 7.257, 5.863], [0.776, 6.348, 1.666], [11.422, 10.001, 6.337], [4.316, 9.254, 7.591], [2.76, 1.326, 5.697], [10.773, 3.642, 11.009], [6.545, 9.052, 0.78], [13.347, 6.624, 12.197], [14.202, 2.791, 12.11], [4.444, 2.911, 13.368], [4.094, 13.449, 13.145], [11.81, 2.595, 7.269], [0.996, 1.988, 1.576], [9.203, 1.355, 3.618], [6.541, 5.721, 12.916], [0.546, 10.745, 6.947], [7.266, 12.665, 5.51], [6.328, 12.817, 9.178], [3.212, 9.319, 3.183], [3.975, 5.474, 2.779], [0.06, 4.637, 8.698], [9.259, 11.145, 10.987], [2.335, 12.864, 1.858], [7.982, 13.132, 13.317], [10.738, 13.816, 6.587], [0.428, 13.508, 13.114], [8.671, 6.439, 1.992], [5.856, 9.501, 11.328], [0.81, 3.877, 5.097]]}}, "run_times": ["melt and quench on a learned NEP in LAMMPS, and an anneal on PET-MAD-S 1.6, 6 runs (100 atoms): 1,306 to 1,534 s each on 4 vCPUs (AMD EPYC).", "r²SCAN+rVV10 relaxation in VASP, 6 runs (100 atoms): 465 to 1,282 s each on 16 vCPUs (AMD EPYC, Intel Xeon).", "r²SCAN response to a field in VASP, 4 runs (100 atoms): 1,567 to 2,418 s each on 16 vCPUs (AMD EPYC).", "r²SCAN+rVV10 force constants in VASP, 4 runs (100 atoms): 600 to 730 s each on 16 vCPUs (AMD EPYC).", "r²SCAN+rVV10 elastic constants in VASP, 5 runs (100 atoms): 792 to 1,096 s each on 16 vCPUs (AMD EPYC).", "HSE06 levels in VASP, 4 runs (100 atoms): 177 to 278 s each on 16 vCPUs (AMD EPYC, Intel Xeon).", "r²SCAN optical spectrum in VASP, 4 runs (100 atoms): 425 to 1,010 s each on 16 vCPUs (AMD EPYC, Intel Xeon).", "r²SCAN+rVV10 elastic constants in VASP, with no result: 1,158 s on 16 vCPUs (AMD EPYC)."]}